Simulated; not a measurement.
{"conductor": "CoSi (B20)", "space_group": "P2_13 (198)", "shape": "a free-standing (110) film with both faces ending in Si that, as cut, lies 0.58 Å above the next layer, of Co and Si", "atoms_in_the_bare_cut's_repeat": "Co8Si8", "cover_on_the_upper_face": "N", "nominal_thickness_nm_at_r²SCAN's_lattice": 0.62, "series": ["The (110) films of CoSi (B20) with both faces ending in Si that, as cut, lies 0.58 Å above the next layer, of Co and Si, with N on the upper face", "Covers on the 0.62 nm (110) film of CoSi (B20) with both faces ending in Si that, as cut, lies 0.58 Å above the next layer, of Co and Si"], "about": "The ballistic conductance counts the channels that are open along the current, with the atoms at rest. It's the most that this perfect periodic structure could pass, with ideal contacts, and isn't a resistivity: a real line conducts far less once it's longer than a mean free path, and roughness can scatter its surface's states most.", "method": "Plane-wave PAW DFT in VASP, in r²SCAN, PBEsol and RPBE, at 450 eV, with the datasets N, Si and Co, about 13 Å of vacuum and no dipole correction. The structure is r²SCAN's, and in PBEsol and RPBE it's scaled evenly to that method's own bulk volume, without being relaxed again. The self-consistent run, which gives the work function, has a Gaussian smearing of 0.06 eV, and k-points that span 60 Å or more. In its fixed potential we took the bands and their slopes at 280 k-points in r²SCAN. Our own script then continued each level linearly across its cell of that mesh, found the chemical potential at 300 K, and averaged the number of open channels over the electrons' energies. The bulk's values are calculated likewise, along the same direction. The nominal thickness is that of a layer that holds the conductor's atoms at the bulk's mean volume for an atom. The adsorption energy is over the bare film and half of a molecule of N2, at 0 K and with no zero-point energy, so a negative one binds. 1 fΩ m² is 10⁻¹⁵ Ω m², and one quantum is 77.5 µS.", "structure_found_by": "It's a flat cut through the crystal. It keeps r²SCAN's bulk lattice along its plane, in the shortest repeat. PBEsol relaxed all its atoms, both as cut and from a shaken start with no symmetry. The shaken one ended no lower, to within 6 meV, so r²SCAN then relaxed the other. Longer repeats and other packings weren't searched, so it needn't be the lowest form, and a real film might reconstruct or break up. One N atom in each repeat was then set on the upper face at 6 places in turn, and the whole film was shaken and relaxed in PBEsol. Those ended up to 1.07 eV apart, and r²SCAN relaxed the lowest, in any symmetry that it nearly had and that cost it no energy. Other coverages, other orders and starts beneath the face weren't tried. The cover has one atom in each repeat of the bare film, or 3.7 per nm². It's perfectly ordered, so it changes the bands but scatters nothing. Its atoms lie 4.4 Å apart, in rows that are 6.2 Å apart and run at 0° to [001] and 90° to [1-10]. r²SCAN's relaxation has 0.1 eV of smearing, and k-points that span 40 Å or more. With those it also tried a start with parallel moments and one with mixed signs. The cell is 0.211 eV lower with moments, so it was relaxed again with them, and the other methods start from those. Each method's final run also started from larger moments, whose state is taken, with no further relaxation, if it's over 3 meV lower. Another magnetic order may be lower still. The bare film, with which it's compared, is magnetic.", "tests": "Our sums gave free electrons' exact conductance within 1% in one, two and three dimensions, but they can miscount at a node or a small gap, usually upwards, unless the mesh there is very fine. Several metals' bulk conductances are within about 1% of those that a second code, our DFT code, gave by another method, and CoSi's and CuAl2's within 3%. A finer mesh moved most tested bulks' by at most about 1%. In seven films, of Cu, Ru, Mo, NiAl, MoP, CoSi and NbAs, a cutoff of 600 eV, 5 Å more vacuum, denser k-points or a finer mesh for the bands moved r²SCAN's conductance by at most 1.1%, its excess energy by 0.4% and its work function by 0.03 eV (0.7%). ", "lab_check": "The conductance hasn't been checked against measurements. The work functions missed our check, on 24 clean faces of ten elements, in films of 1.5 nm or more, against Derry, Kern and Worth's recommended values (as arXiv:1902.07811 quotes them). On average r²SCAN's were 0.28 eV (5.9%) off, PBEsol's 0.20 eV (4.2%) and RPBE's 0.41 eV (8.7%), mostly too low, where our mark was 5%. Their changes between faces were 38 to 43% off, against a mark of 35%, though about 89% had the right sign.", "doubts": ["Some of these results are doubtful; see the notes after them."], "results": {"r²SCAN": {"ballistic_conductance_along": {"[001]": {"in_quanta_of_2e2_over_h_per_nm_of_width": 1.29, "per_area_of_the_cross_section_per_fOhm_m2": 0.161, "the_bulk's_per_fOhm_m2": 0.0657, "over_the_bulk's": 2.46, "over_the_bare_film's": 0.732, "quanta_with_the_chemical_potential_shifted_by_eV": {"-0.2": 1.55, "-0.1": 1.64, "+0.1": 1.22, "+0.2": 1.76}, "percent_in_the_up_spin": 94, "conductivity_over_the_bulk's_if_all_states_had_one_lifetime": 3.26}, "[1-10]": {"in_quanta_of_2e2_over_h_per_nm_of_width": 1.25, "per_area_of_the_cross_section_per_fOhm_m2": 0.156, "the_bulk's_per_fOhm_m2": 0.0659, "over_the_bulk's": 2.36, "over_the_bare_film's": 0.964, "quanta_with_the_chemical_potential_shifted_by_eV": {"-0.2": 2.0, "-0.1": 1.77, "+0.1": 1.05, "+0.2": 1.6}, "percent_in_the_up_spin": 93, "conductivity_over_the_bulk's_if_all_states_had_one_lifetime": 3.16}}, "density_of_states_at_the_chemical_potential_per_eV_and_atom_of_the_conductor": 0.214, "the_bulk's_density_of_states": 0.141, "mean_of_the_two_faces'_work_functions_eV": 4.97, "adsorption_energy_eV_per_atom": 0.26, "moments_in_the_atoms'_spheres_muB": {"least": -0.09, "most": 1.02, "sum": 3.4}}, "PBEsol": {"lengths_scaled_by": 1.0007, "ballistic_conductance_along": {"[001]": {"in_quanta_of_2e2_over_h_per_nm_of_width": 2.59, "per_area_of_the_cross_section_per_fOhm_m2": 0.324, "the_bulk's_per_fOhm_m2": 0.0757, "over_the_bulk's": 4.28, "over_the_bare_film's": 0.673, "quanta_with_the_chemical_potential_shifted_by_eV": {"-0.2": 1.89, "-0.1": 2.18, "+0.1": 2.39, "+0.2": 2.08}, "percent_in_the_up_spin": 53, "conductivity_over_the_bulk's_if_all_states_had_one_lifetime": 3.16}, "[1-10]": {"in_quanta_of_2e2_over_h_per_nm_of_width": 3.08, "per_area_of_the_cross_section_per_fOhm_m2": 0.385, "the_bulk's_per_fOhm_m2": 0.0761, "over_the_bulk's": 5.06, "over_the_bare_film's": 0.978, "quanta_with_the_chemical_potential_shifted_by_eV": {"-0.2": 2.0, "-0.1": 2.62, "+0.1": 3.03, "+0.2": 2.62}, "percent_in_the_up_spin": 58, "conductivity_over_the_bulk's_if_all_states_had_one_lifetime": 4.65}}, "density_of_states_at_the_chemical_potential_per_eV_and_atom_of_the_conductor": 0.754, "the_bulk's_density_of_states": 0.159, "mean_of_the_two_faces'_work_functions_eV": 4.97, "adsorption_energy_eV_per_atom": -0.09, "moments_in_the_atoms'_spheres_muB": {"least": 0.0, "most": 0.37, "sum": 0.87}}, "RPBE": {"lengths_scaled_by": 1.0161, "ballistic_conductance_along": {"[001]": {"in_quanta_of_2e2_over_h_per_nm_of_width": 1.88, "per_area_of_the_cross_section_per_fOhm_m2": 0.231, "the_bulk's_per_fOhm_m2": 0.0754, "over_the_bulk's": 3.06, "over_the_bare_film's": 0.647, "quanta_with_the_chemical_potential_shifted_by_eV": {"-0.2": 2.19, "-0.1": 1.97, "+0.1": 2.36, "+0.2": 2.5}, "percent_in_the_up_spin": 49, "conductivity_over_the_bulk's_if_all_states_had_one_lifetime": 2.69}, "[1-10]": {"in_quanta_of_2e2_over_h_per_nm_of_width": 2.32, "per_area_of_the_cross_section_per_fOhm_m2": 0.286, "the_bulk's_per_fOhm_m2": 0.0755, "over_the_bulk's": 3.78, "over_the_bare_film's": 0.837, "quanta_with_the_chemical_potential_shifted_by_eV": {"-0.2": 2.25, "-0.1": 2.31, "+0.1": 2.57, "+0.2": 2.61}, "percent_in_the_up_spin": 55, "conductivity_over_the_bulk's_if_all_states_had_one_lifetime": 3.95}}, "density_of_states_at_the_chemical_potential_per_eV_and_atom_of_the_conductor": 0.553, "the_bulk's_density_of_states": 0.172, "mean_of_the_two_faces'_work_functions_eV": 4.83, "adsorption_energy_eV_per_atom": 0.47, "moments_in_the_atoms'_spheres_muB": {"least": -0.01, "most": 0.6, "sum": 1.95}}, "PBEsol+SOC": {"no_result": "It's magnetic in PBEsol, and we added spin–orbit coupling only where there are no moments."}}, "agreement_on_the_conductance_per_area": {"[001]": {"range_across_methods_as_percent_of_their_mean": 68, "it_is": "above the bulk's in every method"}, "[1-10]": {"range_across_methods_as_percent_of_their_mean": 83, "it_is": "above the bulk's in every method"}}, "inside_the_film": {"about": "In r²SCAN. The shares of the conductance along [001] weigh each state by its projections on the atoms' spheres, which favour d orbitals.", "layers": 12, "spacings_of_the_top_layers_in_the_bulk_and_here_A": [[0.58, 0.559], [0.647, 0.635], [0.256, 0.11]], "the_cover": {"atoms_per_nm2": 3.7, "height_over_the_conductor's_highest_atom_A": 0.34, "bonds_within_1.25_times_its_shortest_A": {"Si": [1.81, 1.85], "Co": [1.98, 2.1]}, "percent_of_the_conductance": 3.9}, "percent_of_the_conductance_by_layer_from_the_top": [["Si", 1.8], ["CoSi", 12.1], ["Co", 8.5], ["Co", 11.3], ["CoSi", 9.9], ["Si", 1.2], ["Si", 1.0], ["CoSi", 10.1], ["Co", 10.7], ["Co", 6.4], ["CoSi", 19.5], ["Si", 3.5]]}, "structure_in_r²SCAN": {"repeat_A": [[4.3833, 0.0, 0.0], [0.0, 6.199, 0.0]], "currents'_directions": {"[001]": [1.0, 0.0, 0.0], "[1-10]": [0.0, 1.0, 0.0]}, "atoms_A": [["Si", 6.029, 4.417, 7.608], ["Si", 5.11, 2.03, 8.117], ["Co", 3.857, 3.887, 8.223], ["Co", 7.275, 1.582, 8.743], ["Co", 5.137, -0.085, 8.956], ["Si", 7.361, 5.587, 9.481], ["Co", 6.046, 3.718, 9.804], ["Si", 3.781, 3.057, 10.32], ["Si", 5.957, 1.458, 10.551], ["Si", 5.171, 5.134, 11.391], ["Co", 3.802, 0.779, 11.083], ["Co", 7.325, 4.589, 12.013], ["Co", 5.128, 2.936, 12.123], ["Si", 7.418, 2.466, 12.851], ["Co", 5.927, 0.726, 12.664], ["Si", 3.628, 0.101, 13.316], ["N", 0.107, 1.649, 13.658]], "their_moments_muB": [-0.02, -0.02, 0.49, 1.02, 0.39, -0.02, 0.29, -0.02, -0.01, -0.02, 0.24, 0.49, 0.63, -0.01, 0.07, 0.01, -0.08]}, "notes_on_the_results": {"doubts": ["It has moments in r²SCAN, unlike the bulk in these runs. r²SCAN tends to overestimate a metal's moments, so they may be too large or spurious.", "The methods differ by over half on the largest moment, which is part of their spread.", "In r²SCAN the cover is unstable to its molecules at this coverage."]}, "run_times": ["r²SCAN relaxation of a bulk crystal, in VASP, 2 runs (8 atoms): 38 to 70 s each on 16 vCPUs (AMD EPYC).", "r²SCAN bands of a bulk crystal, in VASP (8 atoms): 986 s on 32 vCPUs (Intel Xeon).", "PBEsol relaxation of a bulk crystal, in VASP, 2 runs (8 atoms): 15 to 37 s each on 16 vCPUs (AMD EPYC).", "PBEsol bands of a bulk crystal, in VASP (8 atoms): 560 s on 32 vCPUs (AMD EPYC).", "RPBE relaxation of a bulk crystal, in VASP, 2 runs (8 atoms): 25 to 71 s each on 16 vCPUs (AMD EPYC).", "RPBE bands of a bulk crystal, in VASP (8 atoms): 476 s on 32 vCPUs (Intel Xeon).", "PBEsol bands with spin–orbit coupling of a bulk crystal, in VASP (8 atoms): 2,521 s on 32 vCPUs (AMD EPYC).", "PBEsol relaxation of a film, in VASP, 9 runs (16 to 17 atoms): 244 to 3,156 s each on 16 vCPUs (AMD EPYC, Intel Xeon).", "r²SCAN relaxation of a film, in VASP, 4 runs (16 to 17 atoms): 503 to 4,410 s each on 16 vCPUs (AMD EPYC, Intel Xeon).", "r²SCAN single point of a film, in VASP, 7 runs (16 to 17 atoms): 932 to 3,619 s each on 16 vCPUs (AMD EPYC, Intel Xeon).", "r²SCAN relaxation of a film, in VASP, which ended unfinished (16 atoms): 2,053 s on 16 vCPUs (AMD EPYC).", "r²SCAN bands of a film, in VASP, 2 runs (16 to 17 atoms): 10,743 to 22,784 s each on 16 vCPUs (Intel Xeon).", "r²SCAN single point of a bulk crystal, in VASP (8 atoms): 328 s on 16 vCPUs (AMD EPYC).", "PBEsol bands of a film, in VASP, 2 runs (16 to 17 atoms): 1,638 to 4,071 s each on 16 vCPUs (AMD EPYC).", "PBEsol single point of a film, in VASP, 3 runs (16 to 17 atoms): 517 to 1,060 s each on 16 vCPUs (AMD EPYC, Intel Xeon).", "PBEsol single point of a bulk crystal, in VASP (8 atoms): 201 s on 16 vCPUs (AMD EPYC).", "RPBE bands of a film, in VASP, 2 runs (16 to 17 atoms): 1,566 to 4,012 s each on 16 vCPUs (AMD EPYC).", "RPBE single point of a film, in VASP, 3 runs (16 to 17 atoms): 395 to 1,321 s each on 16 vCPUs (AMD EPYC, Intel Xeon).", "RPBE single point of a bulk crystal, in VASP (8 atoms): 239 s on 16 vCPUs (AMD EPYC).", "PBEsol relaxation of a film, in VASP, which ended unfinished, 2 runs (17 atoms): 2,213 to 2,752 s each on 16 vCPUs (AMD EPYC, Intel Xeon).", "r²SCAN relaxation of a molecule, in VASP, 2 runs (2 atoms): 21 to 35 s each on 16 vCPUs (AMD EPYC).", "r²SCAN single point of a molecule, in VASP (2 atoms): 20 s on 16 vCPUs (AMD EPYC).", "PBEsol relaxation of a molecule, in VASP, 2 runs (2 atoms): 8 to 25 s each on 16 vCPUs (AMD EPYC, Intel Xeon).", "PBEsol single point of a molecule, in VASP (2 atoms): 11 s on 16 vCPUs (AMD EPYC).", "RPBE relaxation of a molecule, in VASP, 2 runs (2 atoms): 7 to 18 s each on 16 vCPUs (AMD EPYC, Intel Xeon).", "RPBE single point of a molecule, in VASP (2 atoms): 19 s on 16 vCPUs (AMD EPYC)."]}